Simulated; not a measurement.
{"formula": "W2Rh3Ir3", "space_group": "Amm2", "property": "electric field gradients and quadrupole couplings", "method": {"name": "r²SCAN", "program": "dft", "known_error": "These runs use's own PAW data, which differ from the ground state's."}, "notes": ["The gradients are for atoms at rest. Vzz is the tensor's principal value of largest size. A coupling is the size of eQVzz/h, for the isotope's tabulated quadrupole moment Q (Stone, IAEA, INDC(NDS)-0833, 2021). A site's number counts its element's sites in the structure's order.", "Spin–orbit coupling is left out, which can move the gradients at and beside W and Ir. In our tests it moved some heavy elements' by next to nothing, and Bi's in Bi₂Se₃ by over half.", "We haven't compared a gradient at W1 and W2 with measurement, so the known error doesn't cover it."], "caution": "Some of these results are doubtful; see the notes after them.", "structure": {"cell": {"a": 4.371, "b": 5.487, "c": 9.501}, "sites": [["W", "2a", 0, 0, 0], ["W", "2b", 0.5, 0, 0.333], ["Rh", "2a", 0, 0, 0.4981], ["Rh", "4e", 0.5, 0.2493, 0.0816], ["Ir", "2b", 0.5, 0, 0.8312], ["Ir", "4d", 0, 0.2489, 0.7484]], "relaxed_in": "r²SCAN", "starting_structure": "a calculated one from the Open Quantum Materials Database"}, "values": {"sites": {"W1": {"Vzz_1e21_V_per_m2": 6.28, "asymmetry": 0.52}, "W2": {"Vzz_1e21_V_per_m2": -9.47, "asymmetry": 0.89}, "Rh1": {"Vzz_1e21_V_per_m2": 1.42, "asymmetry": 0.72}, "Rh2": {"Vzz_1e21_V_per_m2": 1.76, "asymmetry": 0.92}, "Ir1": {"Vzz_1e21_V_per_m2": -7.72, "asymmetry": 0.05, "Vzz_axis": "along a", "isotope": "191Ir", "quadrupole_coupling_size_MHz": 152, "highest_NQR_line_MHz": 76.1}, "Ir2": {"Vzz_1e21_V_per_m2": -5.91, "asymmetry": 0.84, "Vzz_axis": "along a", "isotope": "191Ir", "quadrupole_coupling_size_MHz": 117, "highest_NQR_line_MHz": 64.8}}}, "ground_state": {"method": "r²SCAN", "program": "dft", "energy_above_hull_meV_per_atom": 0, "magnetic_order": "none"}, "notes_on_the_results": {"notes": ["By Löwdin's projections in the DFT code, Ir1's d orbitals hold 7.85 electrons, and dxy + dx²−y² − (dxz + dyz)/2 − dz² is +0.06, with z along the axis of Vzz; Ir2's d orbitals hold 7.86 electrons, and dxy + dx²−y² − (dxz + dyz)/2 − dz² is +0.03, with z along the axis of Vzz. These counts move charge from anions to cations, so they compare only between sites with like neighbours, and to about 0.03 electron. A positive imbalance makes Vzz more positive, but uneven p orbitals, which aren't counted, often outweigh it.", "The gradient at Ir1 and Ir2 is less sure than the known error says.", "At W1, W2, Rh1 and Rh2, a coarser mesh of k-points may change the gradient by up to a quarter, or by 0.04 × 10²¹ V/m² where it is small.", "Where the asymmetry is near 1, Vzz's sign and axis say little."]}, "run_times": {"this_property": ["r²SCAN single point with electric field gradients (8 atoms, 3,744 k-points): 2.9 min on 4 vCPUs (Intel Xeon).", "r²SCAN single point with electric field gradients on a coarser k-mesh as a check (8 atoms, 1,728 k-points): 2.0 min on 4 vCPUs (Intel Xeon).", "r²SCAN single point (8 atoms, 768 k-points): 43 s on 4 vCPUs (AMD EPYC).", "Together these used 23 vCPU-minutes."]}}